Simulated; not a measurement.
{"formula": "Ca4As2Se", "space_group": "Fd-3m", "property": "effective masses", "method": {"name": "r²SCAN+rVV10 without spin–orbit coupling or phonons, as the bare bands' conductivity masses, averaged over each edge's carriers at 300 K", "program": "The DFT code and BoltzTraP2 26.3.1", "known_error": "In our tests against HSE06 with spin–orbit coupling, r²SCAN's mean masses were 8% off for the electrons of 12 semiconductors and 13% off for the holes of nine, which were mostly too light."}, "notes": ["The distance to the next band is the least at one k-point, among the states within 0.1 eV of the edge.", "Spin–orbit coupling splits a degenerate valence top, and in our tests on nine cubic crystals made the holes' density-of-states mass 1.8 times lighter.", "The remaining notes are on the crystal's structure and ground state.", "The gap in r²SCAN+rVV10 is typically 20 to 30% too narrow, by our tests."], "values": {"electron_mass_mₑ": 0.43, "electron_density_of_states_mass_mₑ": 0.41, "effective_density_of_conduction_states_at_300_K_per_cm3": 6.7e+18, "conduction_bottom_at": "Γ", "distance_to_the_next_conduction_band_eV": 1.04, "hole_mass_mₑ": 2.9, "hole_density_of_states_mass_mₑ": 20, "effective_density_of_valence_states_at_300_K_per_cm3": 2.3e+21, "valence_top_at": "Γ", "distance_to_the_next_valence_band_eV": 0.0}, "structure": {"origin_choice": 2, "cell": {"a": 12.198}, "sites": [["Ca", "32e", 0.2368, 0.2368, 0.2368], ["As", "16c", 0, 0, 0], ["Se", "8b", 0.375, 0.375, 0.375]], "relaxed_in": "r²SCAN+rVV10", "starting_structure": "a calculated one from the Alexandria database"}, "ground_state": {"method": "r²SCAN+rVV10", "program": "dft", "energy_above_hull_meV_per_atom": 128, "magnetic_order": "none"}, "notes_on_the_results": {"notes": ["Three bands meet at the valence top, to within 5 meV."]}, "run_times": {"this_property": ["r²SCAN+rVV10 single point with band energies (14 atoms, 3×3×3 k-mesh, bands at 10 k-points): 11 s on 4 vCPUs (AMD EPYC).", "r²SCAN+rVV10 single point with band energies, 5 runs (14 atoms, 3×3×3 k-mesh): from 12 s (bands at 65 k-points) to 36 s (bands at 320 k-points) on 16 vCPUs (AMD EPYC), summing to 1.8 min.", "BoltzTraP2, band interpolation and Boltzmann transport (14 atoms, 7 bands, 505 irreducible k-points): 8 s on 4 vCPUs (Intel Xeon).", "Together these used 31 vCPU-minutes."]}}